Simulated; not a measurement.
{"formula": "ZrIr", "space_group": "Cmcm", "property": "electric field gradients and quadrupole couplings", "method": {"name": "r²SCAN", "program": "dft", "known_error": "These runs use's own PAW data, which differ from the ground state's."}, "notes": ["The gradients are for atoms at rest. Vzz is the tensor's principal value of largest size. A coupling is the size of eQVzz/h, for the isotope's tabulated quadrupole moment Q (Stone, IAEA, INDC(NDS)-0833, 2021).", "Spin–orbit coupling is left out, which can move the gradients at and beside Ir. In our tests it moved some heavy elements' by next to nothing, and Bi's in Bi₂Se₃ by over half.", "The remaining notes are on the crystal's structure and ground state.", "A crystal with this formula and space group has been made, but this one began from another, predicted structure, and needn't have the same arrangement of atoms."], "caution": "Some of these results are doubtful; see the notes after them.", "values": {"sites": {"Zr": {"Vzz_1e21_V_per_m2": 4.42, "asymmetry": 0.74, "isotope": "91Zr", "quadrupole_coupling_size_MHz": 18.8, "highest_NQR_line_MHz": 5.2}, "Ir": {"Vzz_1e21_V_per_m2": 10.0, "asymmetry": 0.62, "Vzz_axis": "along a", "isotope": "191Ir", "quadrupole_coupling_size_MHz": 197, "highest_NQR_line_MHz": 105}}}, "structure": {"cell": {"a": 3.178, "b": 10.214, "c": 4.484}, "sites": [["Zr", "4c", 0, 0.1424, 0.25], ["Ir", "4c", 0, 0.4076, 0.25]], "relaxed_in": "r²SCAN", "starting_structure": "a guess, made by putting other elements into another crystal's structure, and relaxing or resizing it with learned potentials"}, "ground_state": {"method": "r²SCAN", "program": "dft", "energy_above_hull_meV_per_atom": 32, "magnetic_order": "none"}, "notes_on_the_results": {"notes": ["By Löwdin's projections in the DFT code, Ir's d orbitals hold 8.05 electrons, and dxy + dx²−y² − (dxz + dyz)/2 − dz² is +0.05, with z along the axis of Vzz. These counts move charge from anions to cations, so they compare only between sites with like neighbours, and to about 0.03 electron. A positive imbalance makes Vzz more positive, but uneven p orbitals, which aren't counted, often outweigh it.", "The gradient at Ir is less sure than the known error says.", "At Zr, a coarser mesh of k-points may change the gradient by up to a quarter, or by 0.04 × 10²¹ V/m² where it is small.", "The remaining notes are on the crystal's structure and ground state.", "The crystal lies 32 meV per atom above another structure of this formula, one from the Materials Project in space group Cmcm too but with its atoms arranged differently."]}, "run_times": {"this_property": ["r²SCAN single point with electric field gradients (4 atoms, 13,824 k-points): 4.1 min on 4 vCPUs (Intel Xeon).", "r²SCAN single point with electric field gradients on a coarser k-mesh as a check (4 atoms, 5,616 k-points): 83 s on 4 vCPUs (Intel Xeon).", "r²SCAN single point (4 atoms, 3,000 k-points): 23 s on 4 vCPUs (Intel Xeon).", "Together these used 23 vCPU-minutes."]}}